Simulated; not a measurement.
{"formula": "BaZnF4", "space_group": "Cmc2_1", "property": "the elastic constants, and the bulk, shear and Young's moduli", "method": {"name": "small strains, starting from the crystal as relaxed in revPBE+D3", "program": "our DFT code", "run_in": "revPBE+D3", "as_run": ["Our DFT code strained the relaxed crystal, in revPBE+D3."], "by_quantity": ["bulk modulus: revPBE+D3, Hill's mean"], "in_general": "The cell is strained slightly along each independent direction, its atoms are relaxed, and the elastic constants are read from the stresses, in the ground state's own method and magnetic order. The moduli are Hill's means for a dense polycrystal at 0 K. They say how a perfect crystal gives at first, and nothing of when it yields or breaks. Our DFT code, VASP or ABINIT gives the forces and stresses, and our own scripts fit the constants to them. Outside our DFT code they also relax the atoms, and they correct VASP's stress for its cutoff."}, "notes": ["Our DFT code strained the relaxed crystal, in revPBE+D3."], "structure": {"cell": {"a": 4.245, "b": 14.883, "c": 5.936}, "sites": [["Ba", "4a", 0, 0.1492, 0], ["Zn", "4a", 0, 0.4139, 0.0417], ["F", "4a", 0, 0.0786, 0.5601], ["F", "4a", 0, 0.3008, 0.2388], ["F", "4a", 0, 0.3351, 0.7676], ["F", "4a", 0, 0.4691, 0.375]], "relaxed_in": "revPBE+D3", "starting_structure": "a measured one from the Crystallography Open Database"}, "values": {"bulk_modulus_in_GPa": 54, "shear_modulus_in_GPa": 22, "Young's_modulus_in_GPa": 59}, "notes_on_the_results": {"notes": ["Elastic constants in GPa (atoms relaxed under strains of about 1%, x along a and y in the plane of a and b): C₁₁ = 116, C₁₂ = 39.1, C₁₃ = 57.5, C₂₂ = 67.0, C₂₃ = 32.5, C₃₃ = 73.0, C₄₄ = 14.3, C₅₅ = 38.0, C₆₆ = 25.3.", "A polycrystal, by Hill's mean: bulk modulus 54.0 GPa, shear modulus 22.4 GPa, Young's modulus 58.9 GPa, Poisson's ratio 0.32."]}, "run_times": {"this_calculation": ["Our DFT code, revPBE+D3 relaxation in a fixed cell for the elastic constants, 6 runs (12 atoms, 135 k-points): from 13 s (6 steps) to 40 s (8 steps) on 16 vCPUs (AMD EPYC), summing to 2.1 min.", "Our DFT code, revPBE+D3 relaxation in a fixed cell for the elastic constants (12 atoms, 135 k-points, 3 steps): 18 s on 4 vCPUs (AMD EPYC).", "Together these used 34 vCPU-minutes."]}}